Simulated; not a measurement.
{"formula": "Tm5Bi3", "space_group": "Pnma", "property": "electric field gradients and quadrupole couplings", "method": {"name": "r²SCAN+rVV10", "program": "our DFT code", "known_error": "In our tests on 74 crystals, 83 quadrupole couplings of various elements lay typically 10% from the measured ones, and within 25% four times in five, though small ones can be far off."}, "notes": ["The gradients are for atoms at rest. Vzz is the tensor's principal value of largest size. A coupling is the size of eQVzz/h, for the isotope's tabulated quadrupole moment Q (Stone, IAEA, INDC(NDS)-0833, 2021, and for Bi arXiv:2503.19488). A site's number counts its element's sites in the structure's order. The gradients are calculated with harder PAW data than usual, which can change the gradients at elements other than Bi by about a tenth.", "Spin–orbit coupling is left out, which can move the gradients at and beside Bi. In our tests it moved some heavy elements' by next to nothing, and Bi's in Bi₂Se₃ by over half.", "In our tests on five metals of lanthanides with 4f in the core, each relaxed in both codes, our DFT code's and VASP's gradients at atoms other than the lanthanide and Pt differed by up to a quarter, and small ones and their asymmetries by more.", "Any hyperfine field from the 4f moments of Tm is left out.", "The remaining notes are on the crystal's structure and ground state.", "Tm is calculated as trivalent, with its 4f electrons held in the core, so their moment and levels are left out. Its PAW file is pslibrary's, regenerated with an added f projector that was set by agreement with VASP.", "The ground state's values with spin–orbit coupling are our DFT code's without it, plus the changes that VASP finds in r²SCAN, since our DFT code can't add it with our PAW files that hold 4f electrons in the core."], "caution": "Some of these results are doubtful; see the notes after them.", "values": {"sites": {"Tm1": {"Vzz_1e21_V_per_m2": null}, "Tm2": {"Vzz_1e21_V_per_m2": null}, "Tm3": {"Vzz_1e21_V_per_m2": null}, "Tm4": {"Vzz_1e21_V_per_m2": null}, "Bi1": {"Vzz_1e21_V_per_m2": 14.0, "asymmetry": 0.26, "Vzz_axis": "at 84° to its shortest bond (to Tm)", "isotope": "209Bi", "quadrupole_coupling_size_MHz": 143, "highest_NQR_line_MHz": 23.8}, "Bi2": {"Vzz_1e21_V_per_m2": 11.4, "asymmetry": 0.74, "Vzz_axis": "at 88° to its shortest bond (to Tm)", "isotope": "209Bi", "quadrupole_coupling_size_MHz": 116, "highest_NQR_line_MHz": 18.5}}}, "structure": {"cell": {"a": 11.749, "b": 9.266, "c": 8.107}, "sites": [["Tm", "4c", 0.0051, 0.25, 0.0195], ["Tm", "4c", 0.2271, 0.25, 0.3285], ["Tm", "4c", 0.2909, 0.25, 0.8384], ["Tm", "8d", 0.0645, 0.0639, 0.689], ["Bi", "4c", 0.4715, 0.25, 0.1023], ["Bi", "8d", 0.1753, 0.5074, 0.0623]], "relaxed_in": "r²SCAN+rVV10", "starting_structure": "a calculated one from the Materials Project"}, "ground_state": {"method": "r²SCAN+rVV10", "program": "our DFT code", "energy_above_hull_meV_per_atom": 0, "magnetic_order_without_4f_moments": "none"}, "notes_on_the_results": {"notes": ["In 10²¹ V/m², Vzz comes out as −9.84 (asymmetry 0.88) at Tm1, +5.49 (asymmetry 0.61) at Tm2, −18.9 (asymmetry 0.41) at Tm3 and −15.8 (asymmetry 0.37) at Tm4. That isn't given as a value, since the 4f electrons are frozen as a round shell, which leaves out their own gradient.", "By Löwdin's projections, Bi1's p orbital along the axis of Vzz holds 1.25 electrons, and the two across it 1.28 each on average; Bi2's p orbital along the axis of Vzz holds 1.25 electrons, and the two across it 1.27 each on average. These counts move charge from anions to cations, so they compare only between sites with like neighbours, and to about 0.03 electron. In our tests an imbalance of under 0.2 electron followed the gradient poorly.", "Where the asymmetry is near 1, Vzz's sign and axis say little."]}, "run_times": {"this_property": ["Our DFT code, r²SCAN+rVV10 single point with electric field gradients, 2 runs (32 atoms, 800 eV cutoff): 74 s (72 k-points) and 2.5 min (120 k-points) on 16 vCPUs (AMD EPYC).", "Our DFT code, r²SCAN+rVV10 single point (32 atoms, 120 k-points): 70 s on 16 vCPUs (AMD EPYC).", "Together these used 78 vCPU-minutes."]}}